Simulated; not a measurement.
{"formula": "SrIrSiO6", "space_group": "P312", "property": "relaxed structure and formation energy", "method": {"name": "r²SCAN", "program": "dft", "known_error": "On oxides and halides in our tests, it missed measured formation enthalpies by 0.07 eV per atom and volumes by 1% on average. Its competing phases and elements may have used any of our builds. Put on one zero, their energies agreed within 0.13 meV per atom in nine of ten, but about one magnetic run in fifty ended in another state."}, "notes": ["A learned potential took the relaxation's first steps, and DFT finished it. No distortion of lower symmetry was looked for, except any that an order of spins or orbitals brings, so the crystal may be unstable against one.", "The values with spin–orbit coupling rest on a further run, with no atom moved and the spins started along c. All the others leave it out.", "The hull is built from a list of measured and predicted phases of these elements, in the same method. Most of those were relaxed by a learned potential and then loosely by DFT, which in a few left the potential's cell as it was.", "In our tests the cohesive energies of 22 transition metals missed by 0.4 eV per atom on average, and a compound carries its elements' errors in proportion.", "The formation energy is relative to fcc Sr (ferromagnetic in r²SCAN, unlike the real metal; the moments lower that metal by about 8 meV per Sr atom), fcc Ir, diamond Si and O₂ molecules.", "Our list of phases has no other structure of this formula, so none was compared.", "Its gap is called direct or indirect in the zone of the magnetic cell, which is twice as large as the crystal's primitive cell and folds its bands.", "The magnetic orders were compared without spin–orbit coupling, which is strong on Ir, and can change which is lowest.", "r²SCAN can choose the wrong magnetic order, or give one to a crystal that really has none."], "caution": "Some of these results are doubtful; see the notes after them.", "values": {"formation_energy_eV_per_atom": -2.06, "energy_above_hull_meV_per_atom": 76, "cohesive_energy_eV_per_atom": 5.46, "band_gap_eV": 0.48, "gap_is_direct": true, "least_direct_gap_eV": 0.48, "density_g_per_cm3": 5.85, "volume_Å3_per_atom": 12.75, "magnetic_order": "antiferromagnetic", "kind_of_order_is_decided_in_this_method": true, "net_moment_μB_per_formula_unit": 0.0, "formation_energy_with_spin_orbit_eV_per_atom": -2.07, "band_gap_with_spin_orbit_eV": 0.43, "dimensions_of_bonding": 3, "is_polar": false, "nearest_neighbours_Å": {"Si–O": 1.79, "Ir–O": 1.93, "Sr–O": 2.51}, "neighbours": {"Sr": "6 O at 2.51 Å [SrO₆ octahedron, angles 80 to 103°]", "Ir": "6 O at 1.93 Å [IrO₆ octahedron, angles 76 to 96°]", "Si": "6 O at 1.79 Å [SiO₆ octahedron, angles 83 to 95°]", "O": "1 Si at 1.79 Å, 1 Ir at 1.93 Å (Si–O–Ir 100°) and 1 Sr at 2.51 Å"}, "shortest_distances_of_other_pairs_Å": {"Ir–Si": 2.86, "Sr–Ir": 3.93, "Sr–Si": 3.93}, "lowest_mixture_of_other_formulas": [{"formula": "SrSiO3", "space_group": "C2/c", "share_of_atoms": 0.556, "formation_energy_eV_per_atom": -3.271, "structure_is_from": "the Materials Project"}, {"formula": "IrO2", "space_group": "P4_2/mnm", "share_of_atoms": 0.333, "formation_energy_eV_per_atom": -0.949, "structure_is_from": "the Materials Project"}, {"formula": "O2", "space_group": "C2/m", "share_of_atoms": 0.111, "formation_energy_eV_per_atom": -0.028, "structure_is_from": "the Materials Project"}], "energy_above_that_mixture_meV_per_atom": 76}, "structure": {"cell": {"a": 4.951, "c": 5.405}, "sites": [["Sr", "1a", 0, 0, 0], ["Ir", "1d", "1/3", "2/3", 0.5], ["Si", "1f", "2/3", "1/3", 0.5], ["O", "6l", 0.386, 0.0212, 0.3124]], "relaxed_in": "r²SCAN", "before_relaxation": {"source": "a calculated one from the Alexandria database", "space_group": "P312", "cell": {"a": 5.018, "c": 5.438}, "sites": [["Sr", "1a", 0, 0, 0], ["Ir", "1d", "1/3", "2/3", 0.5], ["Si", "1f", "2/3", "1/3", 0.5], ["O", "6l", 0.3892, 0.0224, 0.3105]]}}, "notes_on_the_results": {"notes": ["Through its 6 O, Sr shares corners with 6 Ir and 6 Si. Through its 6 O, Ir shares edges with 3 Si, and corners with 6 Sr. Through its 6 O, Si shares edges with 3 Ir, and corners with 6 Sr.", "Without a U, the gap in r²SCAN of a compound with moments on an open d shell can be several times too narrow."]}, "run_times": {"relaxation_and_ground_state": ["The learned potential PET-MAD, first guess at the structure, which DFT may not use (9 atoms): 17 s on 4 vCPUs (AMD EPYC).", "r²SCAN single point, 7 runs: from 8 s (9 atoms, 294 k-points, light settings) to 21 s (9 atoms, 384 k-points, spin-polarised, light settings) on 4 vCPUs (AMD EPYC), summing to 93 s.", "r²SCAN single point, 6 runs (spin-polarised): from 11 s (18 atoms, 144 k-points, light settings) to 30 s (36 atoms, 96 k-points, light settings) on 16 vCPUs (AMD EPYC), summing to 99 s.", "r²SCAN relaxation, 2 runs (spin-polarised, 6 steps): 15 s (9 atoms, 448 k-points) and 18 s (18 atoms, 90 k-points) on 16 vCPUs (AMD EPYC).", "r²SCAN single point with band energies, 4 runs (18 atoms, spin-polarised): from 12 s (60 k-points, bands at 12 k-points) to 45 s (168 k-points, bands at 176 k-points) on 16 vCPUs (AMD EPYC), summing to 89 s.", "r²SCAN+SOC single point with band energies (18 atoms, 60 k-points, bands at 12 k-points): 19 s on 16 vCPUs (AMD EPYC).", "Together these used 71 vCPU-minutes."]}}